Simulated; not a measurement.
{"formula": "Rb2Ag2ThSe4", "space_group": "C2/m", "property": "spin–orbit splittings at the band edges", "method": {"name": "r²SCAN with spin–orbit coupling", "program": "dft", "known_error": "In our tests on 11 semiconductors with no atom heavier than tellurium, r²SCAN's split-off energies were typically 5% under the measured ones (in Carrier and Wei, arXiv:cond-mat/0403409), while its gaps are usually too narrow, and its spin splittings have had only one test against measurement (Sakano et al., arXiv:1205.3005)."}, "notes": ["The bands, and so the gap, were made self-consistent with spin–orbit coupling, with no atom moved.", "The crystal has an inversion, which with time reversal keeps every level twofold, so no band's spins are split.", "The remaining notes are on the crystal's structure and ground state.", "r²SCAN+rVV10 puts Cu's and Ag's filled d levels too high, so such a compound's gap is typically 0.6 to 1.1 eV too narrow, and can close."], "values": {"r²SCAN_gap_without_the_coupling_eV": 1.56, "r²SCAN_gap_with_the_coupling_eV": 1.54, "valence_top_at": "Γ", "conduction_bottom_at": "Γ", "valence_spin_splitting_meV": 0, "valence_spin_splitting_coefficient_α_eV_Å": 0, "conduction_spin_splitting_meV": 0, "conduction_spin_splitting_coefficient_α_eV_Å": 0}, "structure": {"cell": {"a": 15.589, "b": 4.306, "c": 8.142, "beta": 109.79}, "sites": [["Rb", "4i", 0.1356, 0, 0.5705], ["Ag", "4i", 0.3167, 0, 0.0127], ["Th", "2a", 0, 0, 0], ["Se", "4i", 0.1954, 0, 0.195], ["Se", "4i", 0.4869, 0, 0.238]], "relaxed_in": "r²SCAN+rVV10", "starting_structure": "a calculated one from the Alexandria database"}, "ground_state": {"method": "r²SCAN+rVV10", "program": "dft", "energy_above_hull_meV_per_atom": 0, "magnetic_order": "none"}, "notes_on_the_results": {"notes": ["Without the coupling, neither edge is a threefold level that lies clear of the other bands, so no split-off energy is given."]}, "run_times": {"this_property": ["r²SCAN single point, 2 runs (9 atoms): 6 s (36 k-points) and 13 s (160 k-points) on 4 vCPUs.", "r²SCAN single point with band energies, 2 runs (9 atoms, 36 k-points): 5 s (bands at 5 k-points) and 30 s (bands at 85 k-points) on 4 vCPUs.", "r²SCAN+SOC single point with band energies (9 atoms, 36 k-points, with a search for the band edges over many further k-points): 12 s on 16 vCPUs (AMD EPYC).", "Together these used 6.8 vCPU-minutes."]}}